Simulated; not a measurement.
{"formula": "NdMgCu4", "space_group": "F-43m", "property": "orbital make-up of the electronic states", "method": {"name": "r²SCAN, with Löwdin's projections of the states", "program": "our DFT code", "known_error": "In our tests on 61 crystals, our DFT code and VASP agreed within 0.05 eV on a centre and 1 point on a share nine times in ten, but another choice of orbitals often changes a share by 10 to 60% of itself, and typically moves a centre by 0.1 eV, or by 0.3 for an early metal's d and 0.7 for a metal's p."}, "notes": ["Our DFT code projects the states on free atoms' orbitals, made orthogonal by Löwdin's method, and our own script averages over energy, so counts and shares are approximate.", "A shell's centre is the mean energy of the middle 80% of its filled states, over all its element's atoms, and its marks are the means around their 10% and 90% points. Its count includes its share of the bonds, so a formally empty shell has one too.", "Energies are from the Fermi level, and states are counted down to −12 eV, or −17 for Nd 5d. A shell may have gaps between its marks, so its centre is a mean and needn't be a level. Weight in a distant band can pull a mark far out, and the centre too.", "Densities of states are of both spins, and are converged to about 5%, except beside narrow peaks and in dips. Those at the Fermi level are averaged over about 0.1 eV, so beside a steep edge they take in its tail.", "The d shell of Nd is wide enough to take in part of the neighbours' states, so its weight in the filled states and at the Fermi level can be too high.", "The remaining notes are on the crystal's structure and ground state.", "Nd is calculated as trivalent, with its 4f electrons held in the core, so their moment and levels are left out. Its PAW file is pslibrary's, regenerated with an added f projector that was set by agreement with VASP."], "caution": "Some of these results are doubtful; see the notes after them.", "structure": {"cell": {"a": 7.268}, "sites": [["Nd", "4a", 0, 0, 0], ["Mg", "4c", 0.25, 0.25, 0.25], ["Cu", "16e", 0.6229, 0.6229, 0.6229]], "relaxed_in": "r²SCAN", "starting_structure": "a calculated one from the Materials Project"}, "values": {"filled_shells": {"Nd 5d": {"electrons_per_atom": 3.0, "centre_eV": -2.57, "lower_mark_eV": -5.0, "upper_mark_eV": -0.4}, "Cu 3d": {"electrons_per_atom": 9.8, "centre_eV": -3.12, "lower_mark_eV": -4.1, "upper_mark_eV": -2.2}}, "states_at_the_fermi_level_per_eV_per_atom": 0.44, "mean_states_per_eV_per_atom_in_ranges_from_the_fermi_level": {"−1.5 to 0 eV": 0.4, "−0.3 to 0 eV": 0.44, "0 to 0.3 eV": 0.5, "0 to 1.5 eV": 0.4}, "shares_at_the_fermi_level_percent": {"Nd 5d": 31, "Cu 3d": 16, "the rest": 53}, "states_at_the_fermi_level_per_eV_per_atom_of_its_element": {"Nd 5d": 0.82, "Cu 3d": 0.11}}, "ground_state": {"method": "r²SCAN", "program": "our DFT code", "energy_above_hull_meV_per_atom": 0, "magnetic_order_without_4f_moments": "none"}, "notes_on_the_results": {"notes": ["Within 1.5 eV of the Fermi level the density of states, per eV and atom and averaged over about 0.1 eV, is highest (0.67) at −0.60 eV. It stays above half of that from −0.93 to +0.33 eV. Within 1.5 eV of the Fermi level it is lowest (0.21) at +0.60 eV.", "The rest of the states lies in shells that aren't named, such as most elements' outer s, or in no orbital, as between the atoms. At the Fermi level it is so large that the named shells are a poor description. Most metals' empty p shells aren't projected on, so their neighbours' counts and shares take in part of that weight."]}, "run_times": {"this_property": ["Our DFT code, r²SCAN single point with density of states (6 atoms, 9×9×9 k-mesh, 16×16×16 k-mesh for the density of states): 60 s on 4 vCPUs (AMD EPYC)."]}}